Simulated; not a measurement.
{"property": "adsorption energy", "adsorbate": "N2O", "adsorbate_name": "nitrous oxide", "adsorbate_formula": "N2O", "surface": "bare anatase TiO₂(101)", "series": ["Adsorption of oxidants on bare anatase TiO₂(101), changing the oxidant", "Adsorption of N2O on bare oxides, changing the oxide"], "definition": "The energy of the slab with one adsorbate, less those of the relaxed clean slab and the free adsorbate, so that a negative one means binding. It has no zero-point, thermal or spin–orbit term.", "method": "Plane-wave PAW DFT, with a dipole correction and Gaussian smearing of 0.01 eV, extrapolated to none. r²SCAN+rVV10 relaxed the slabs at a cutoff of 570 eV with the Γ point. rev-vdW-DF2, RPBE-D3, HSE06-D3 and ωB97M-V are self-consistent single points on those structures, at 510 eV (570 for ωB97M-V). D3 is the dftd3 library's, with zero damping for RPBE and Becke–Johnson damping for HSE06. The free adsorbate is in a box, at Γ. The DFT code's cutoffs are the middle of a smooth edge, and its single points have its search for lower electronic states. The slab's runs have no spin, and that with the adsorbate was tested for a magnetic state.", "slab": "The slab was cut from the bulk crystal, with 4 corrugated layers, of which the lowest is held. Its back is bare and relaxed. Its cell has 96 O and 48 Ti, and one adsorbate on one side, which is 0.86 per nm².", "search": "The learned potential PET-MAD with D3 proposed poses from 80 starts and 24 further moves. DFT took a few steps in 10 trials, and went on to relax 4. The search was for the whole molecule, and didn't look for its reactions, whose products may lie much lower. Starts were put in contact, so a barrier may lie between the gas and a structure here.", "known_errors": "Against 25 measured energies of small molecules on bare MgO, TiO₂ and ZnO, r²SCAN+rVV10 passed our check. It missed them by 0.12 eV on average (20% of their mean), always binding too strongly, and changes between like cases by 0.08 eV (23%). The other methods' errors in the energies were 9% in rev-vdW-DF2, 17% in RPBE-D3, 24% in HSE06-D3 and 19% in ωB97M-V. In 76 adsorptions of molecules on silicon and, less often, its oxide and nitride, mostly weak ones, the mean differences from our values corrected to CCSD(T) were 8% (0.05 eV) for r²SCAN+rVV10, 10% for rev-vdW-DF2, 12% for ωB97M-V, 15% for RPBE-D3 and 17% for HSE06-D3. In 70 random cases, two searches that were at least as thorough as this one differed by over 0.05 eV in five (by up to 1.2 eV, or about 50%), and in a sixth only one of them found a minimum with the molecule whole. So a lower structure is missed in a few per cent or more. In 25 cases, 1.3 to 2 times the area moved the energy by 0.02 eV on average (1%), and 0.19 at most. In 27 cases on nine crystalline faces, a slab half as thick again moved it by 0.01 eV on average (1%) and 0.08 at most, but on rutile TiO₂(110) the thickness moved it by up to 0.3 eV (12%).", "adsorption_energy_eV": {"r²SCAN+rVV10": -0.52, "rev-vdW-DF2": -0.4, "RPBE-D3": -0.34, "HSE06-D3": -0.46, "ωB97M-V": -0.48}, "agreement": "The 5 functionals agree on the sign. They span 0.18 eV, or 35% of r²SCAN+rVV10's value.", "log10_of_the_desorption_rate_per_s": {"about": "Only an estimate, which takes the binding energy for the barrier. Its prefactor of 1e16 per second is assumed, and could be off by two or three powers of ten. Each 0.1 eV of error in the energy is about another, and r²SCAN+rVV10 mostly binds too strongly, so the true rate is probably higher, and may lie outside the range. A reaction may come first.", "150 °C": {"r²SCAN+rVV10": 10, "range_over_the_functionals": [10, 12]}, "300 °C": {"r²SCAN+rVV10": 11, "range_over_the_functionals": [11, 13]}}, "in_r²SCAN+rVV10": {"geometry": {"about": "A bond here is a distance within 0.4 Å of the sum of two covalent radii, or 0.3 Å with H.", "binding": "1 of its N is bonded to 1 Ti of the surface.", "bonds_to_the_surface": {"adsorbate N (which had bonds to 1 N) to surface Ti (which had bonds to 5 O)": {"ang": [2.5], "bond_index_ICOBI": [0.15]}}, "height_of_its_lowest_N_over_the_outermost_O_ang": 1.39, "its_most_changed_bonds_free_and_adsorbed_ang": {"N–O": [[1.179, 1.168]], "N–N": [[1.126, 1.126]]}, "largest_move_in_the_slab_but_for_H_ang": {"Ti": 0.08}, "shortest_distance_to_its_periodic_images_ang": 8.33}, "parts_of_the_energy_eV": {"straining_the_slab": 0.06, "straining_the_adsorbate": 0.01, "joining_the_two_in_those_shapes": -0.59}, "rVV10's_term_within_the_whole_eV": -0.17, "bader_charges_e": {"net_on_the_adsorbate's_atoms": 0.0, "at_its_closest_bonds_before_and_after": {"adsorbate N (which had bonds to 1 N)": [0.19, 0.09], "surface Ti (which had bonds to 5 O)": [2.29, 2.32]}}, "dipole_of_the_free_adsorbate_debye": 0.12, "shift_of_the_vacuum_level_on_adsorption_eV": -0.26, "vibrations": {"about": "Harmonic and unscaled. The slab is fixed but for atoms bonded to the adsorbate (unless 6.5 or more times as heavy as their partner), so some modes are partly the slab's. The zero-point change is with all of it fixed. The adsorbed list has only modes with over 12% of their kinetic energy on the adsorbate. Modes against the surface are rough, and those under 100 cm⁻¹ aren't listed.", "free_per_cm": [2343, 1338, 617, 616], "adsorbed_per_cm": [2382, 1381, 613, 606, 157, 142], "change_of_zero_point_energy_on_adsorption_eV": 0.04}, "other_relaxed_structures": [{"binding": "Its O is bonded to 1 Ti of the surface.", "closest_bonds": ["adsorbate O (which had bonds to 1 N) to surface Ti (which had bonds to 5 O), 2.45 Å"], "energy_from_the_same_zero_eV": -0.47}], "structure": {"about": "In Å, from the slab's nearest atom, with z along the outward normal.", "cell_ang": [[11.325, 0.0, 0.0], [0.0, 10.247, 0.0], [0.0, 0.0, 30.0]], "adsorbate": ["N 0.00 -1.21 2.18", "N -0.01 -2.20 2.72", "O -0.01 -3.21 3.31"], "nearest_atoms_of_the_slab": ["Ti 0.00 0.00 0.00", "O -1.90 -0.49 0.12", "O 1.90 -0.49 0.12", "O 0.00 -1.94 -0.66", "O -1.86 -3.50 0.78", "O 1.86 -3.50 0.78", "O 0.00 1.62 0.83", "Ti -1.89 -2.33 -0.65", "Ti 1.89 -2.33 -0.65", "O 0.00 -5.61 0.15"]}}, "orbital_levels_from_the_vacuum_eV": {"about": "A thin slab's edges differ from a thick crystal's, and may be those of either face. An empty level within 1.2 eV of the vacuum is left out.", "r²SCAN+rVV10": {"clean_slab_over_the_whole_zone": {"highest_filled": -7.73, "lowest_empty": -4.96}, "free_adsorbate": {"highest_filled": -8.64, "lowest_empty": -1.22}, "clean_slab_on_the_mesh": {"highest_filled": -7.85, "lowest_empty": -4.96}, "with_the_adsorbate_on_the_mesh": {"highest_filled": -7.59, "lowest_empty": -4.71, "shares_of_those_on_the_adsorbate": [0.0, 0.0]}}, "HSE06": {"clean_slab_over_the_whole_zone": {"highest_filled": -8.46, "lowest_empty": -4.55}, "free_adsorbate": {"highest_filled": -9.42}, "clean_slab_on_the_mesh": {"highest_filled": -8.58, "lowest_empty": -4.55}, "with_the_adsorbate_on_the_mesh": {"highest_filled": -8.34, "lowest_empty": -4.32, "shares_of_those_on_the_adsorbate": [0.0, 0.0]}}}, "runs_below": "They are those on the slab with its adsorbate, and any that ran out of memory. The references' had like inputs, and are left out with their warnings. The first steps were stopped after six on purpose, which the DFT code can call a failure.", "run_times": ["search for poses with the learned potential PET-MAD-S 1.6.0 and D3 (147 atoms): 1,279 s on 16 vCPUs (AMD EPYC).", "r²SCAN+rVV10 first steps from several poses in the DFT code, 3 runs (147 atoms): 228 to 562 s each on 8 vCPUs (AMD EPYC).", "r²SCAN+rVV10 relaxation (147 atoms): 308 s on 8 vCPUs (Intel Xeon).", "r²SCAN+rVV10 forces at displaced structures, for vibrations, in the DFT code (147 atoms): 1,013 s on 8 vCPUs (AMD EPYC).", "r²SCAN+rVV10 single point, 2 runs (147 atoms): 414 to 569 s each on 8 vCPUs (AMD EPYC).", "rev-vdW-DF2 and RPBE single points (147 atoms): 109 s on 8 vCPUs (AMD EPYC).", "HSE06 single point (147 atoms): 20 s on one H200.", "ωB97M-V single point (147 atoms): 28 s on one H200."]}